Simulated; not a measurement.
{"formula": "Rb2W2O7", "space_group": "P2_1/c", "property": "Bader charges", "method": {"name": "r²SCAN, with Bader's analysis of the density", "program": "our DFT code", "known_error": "In our tests on over 100 crystals, our DFT code's and VASP's mean charges of an element differed by 0.01 e in the median, and by about 0.3 e at most, in perchlorates, where our DFT code's match a calculation with all the electrons."}, "notes": ["Sites are numbered by element in the order of the structure's list, and are given only where an element's atoms differ by 0.05 e or more.", "A Bader charge is not an oxidation state: in a salt it's usually smaller, and in an alloy it also counts how the atoms share the space.", "Our own script averages the atoms' charges, and gives any maximum of the density on a bond between two like atoms of a non-metal or metalloid to those atoms.", "The values leave out spin–orbit coupling.", "The remaining notes are on the crystal's structure and ground state.", "The gap in r²SCAN is typically 20 to 30% too narrow, by our tests."], "caution": "The crystal's structure or ground state is in some doubt; see the notes after the results.", "structure": {"cell": {"a": 3.955, "b": 14.24, "c": 6.049, "beta": 90.43}, "sites": [["Rb", "4e", 0.4874, 0.172, 0.1717], ["W", "4e", 0.0575, 0.5622, 0.7837], ["O", "2a", 0, 0, 0], ["O", "4e", 0.006, 0.5779, 0.0871], ["O", "4e", 0.0054, 0.6794, 0.6948], ["O", "4e", 0.491, 0.0532, 0.7236]], "relaxed_in": "r²SCAN", "starting_structure": "a calculated one from the Materials Project"}, "values": {"mean_charges_e": {"Rb": 0.89, "W": 3.1, "O": -1.14}, "charges_of_unlike_sites_e": {"O1": -1.2, "O2": -1.18, "O3": -1.08, "O4": -1.12}, "mean_basin_volumes_Å3": {"Rb": 24.6, "W": 9.1, "O": 14.7}}, "ground_state": {"method": "r²SCAN", "program": "our DFT code", "energy_above_hull_meV_per_atom": 0, "magnetic_order": "none"}, "notes_on_the_results": {"notes": ["The remaining notes are on the crystal's structure and ground state.", "Learned potentials relaxed some other structures of this formula and put them higher, and DFT didn't calculate them, so one may still be lower."]}, "run_times": {"this_property": ["Our DFT code, r²SCAN single point with Bader charges (22 atoms, 112 k-points): 13 s on 16 vCPUs (AMD EPYC)."]}}